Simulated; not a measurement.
{"formula": "Rb2CdCl4", "space_group": "I4/mmm", "property": "point defect", "of": {"defect": "Tm on Cd's site"}, "method": {"name": "HSE06 supercell at one k-point, with the atoms held where r²SCAN+rVV10 left them after a search in PBEsol, and corrected for its size, with the 4f electrons of Tm held in the core, as many as Tm³⁺ has", "program": "VASP 6.6.1, with our DFT code for the band gap and the permittivities, and pydefect 0.10.1 for the correction", "known_error": "This sort of defect wasn't checked systematically, but donors' levels deeper than 0.1 eV were 0.3 eV from measured ones on average, and anion vacancies' 0.5 eV; any level at which the 4f shell of Tm gains or loses an electron is missing, and so is any charge that needs one."}, "notes": ["Charges from +1 to −1 were calculated, in a supercell of 56 atoms whose images lie 10.3 Å apart. There, at one mean-value k-point, away from Γ, VASP relaxed nine defect structures with PBEsol, and then, with r²SCAN+rVV10, the best at each charge that the defect held. A relaxation stops, often at its first step in the second functional, once it is predicted to gain under 4 meV more in the first or 8 meV in the second, and that gain is counted. One that runs out of steps may have up to 50 meV left. The size correction (after Kumagai and Oba) uses a static permittivity of 5.1 to 11.2 by axis.", "Only the nearest neighbours are listed, so longer bonds may be left out.", "The remaining notes are on the crystal's structure and ground state.", "The gap of a halide in r²SCAN+rVV10 is typically 25 to 35% too narrow, by our tests."], "caution": "Some of these results are doubtful; see the notes after them.", "structure": {"cell": {"a": 5.17, "c": 16.116}, "sites": [["Rb", "4e", 0, 0, 0.3605], ["Cd", "2a", 0, 0, 0], ["Cl", "4c", 0, 0.5, 0], ["Cl", "4e", 0, 0, 0.1613]], "relaxed_in": "r²SCAN+rVV10", "starting_structure": "a calculated one from the Materials Project"}, "values": {"host_band_gap_eV": 4.58, "stable_charges": [1, 0], "further_charges_may_be_stable": true, "transition_levels": [{"charges": "+1/0", "above_valence_band_eV": null, "below_conduction_band_eV": null}]}, "ground_state": {"method": "r²SCAN+rVV10", "program": "our DFT code", "energy_above_hull_meV_per_atom": 16, "magnetic_order": "none"}, "notes_on_the_results": {"notes": ["VASP then ran HSE06 on two of the defect's structures and on the perfect cell, with the atoms held. Those are the states that were stable in r²SCAN or might become so, and the hybrid hasn't tested any other charge. The valence-band top is the perfect cell's highest level, moved by r²SCAN's step from its k-point to the true top, and the gap of 4.6 eV is HSE06's by our DFT code.", "As the Fermi level rises through the gap, the defect's charge goes from +1 to 0. (+1/0) isn't settled: at a charge of 0, the study in r²SCAN, with self-interaction taken out, traps its electron, and the hybrid binds it less than that study does, and by under 0.6 eV if at all, on a structure from that study. It isn't known whether the defect can turn negative.", "Counting from the valence-band top, the study from r²SCAN+rVV10's energies, in the same gap, has (+1/0) at 4.02 eV. That study's energy at a charge of 0 isn't plain r²SCAN's, whose self-interaction tends to spread a carrier. The trapped electron's energy is taken from its orbital, as calculated in the same structure without that carrier. Not all of that study's levels are settled.", "At a charge of +1, it has 6 Cl at 2.55 Å, where Cd had 6 Cl at 2.59 Å.", "With self-interaction taken out, the study in r²SCAN traps an electron 0.56 eV from the conduction-band bottom, at a charge of 0. Methods can differ by half an eV or more on such a carrier, even on one structure.", "The 4f electrons of Tm are held in the core, so any band edge, level or trapping that they would bring is left out. At a charge of −1 the extra electrons spread widely from each of the search's usual starting structures that settled in PBEsol, whose conduction band lies too low. So three distorted starting structures were relaxed again at a k-point where that band lies 0.92 eV higher. None gave a settled structure with those electrons localised in the gap. A DX centre isn't ruled out.", "These further numbers aren't settled. A state at a charge of 0 isn't counted, since a carrier is bound less than in r²SCAN with its self-interaction taken out. If it is counted, then by HSE06's own states, at +1 and 0, (+1/0) lies 0.09 eV below the conduction-band bottom. The energy of so spread an electron depends on the cell. At its one k-point, the perfect crystal's lowest empty level lies 0.35 eV above the conduction-band bottom, and the electron gains up to 0.08 eV by exchange with itself.", "No starting structure put a second electron into the first one's distortion, so a state with two may lie lower than any here, which would deepen its level or add one.", "HSE06 often makes so wide a gap too narrow, by a few tenths of an eV or, in the widest, by over 2 eV, so levels may lie further from one edge or both than is given, and one just inside the true gap may be missed.", "The remaining notes are on the crystal's structure and ground state.", "Learned potentials relaxed some other structures of this formula and put them higher, and DFT didn't calculate them, so one may still be lower."]}, "run_times": {"this_property": ["Our DFT code, r²SCAN single point, 2 runs (7 atoms): 6 s (75 k-points) and 11 s (200 k-points) on 4 vCPUs (AMD EPYC).", "Our DFT code, r²SCAN single point with band energies, 2 runs (7 atoms, 75 k-points): 8 s (bands at 14 k-points) and 11 s (bands at 50 k-points) on 4 vCPUs (AMD EPYC).", "Our DFT code, HSE06 single point with band energies (7 atoms, 32 k-points, bands at 2 k-points): 21 s on 16 vCPUs (AMD EPYC).", "Our DFT code, r²SCAN single point with band energies (7 atoms, 147 k-points, bands at 4 k-points): 11 s on 4 vCPUs (AMD EPYC).", "Our DFT code, r²SCAN DFPT Γ-point phonons, permittivity and Born charges with their ground state (7 atoms, 75 k-points, further k-points of its own for the field's response): 26 s on 16 vCPUs (AMD EPYC).", "pydefect, finite-size charge corrections, 15 runs: 2 to 4 s each on 4 vCPUs (AMD EPYC), summing to 36 s.", "Its runs, timed or not, include those on the perfect crystal, and the semilocal search for the defect's structures."]}}